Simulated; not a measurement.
{"formula": "Tl2ThI4Cl2", "space_group": "C2/m", "property": "Bader charges", "method": {"name": "r²SCAN+rVV10, with Bader's analysis of the density", "program": "our DFT code", "known_error": "In our tests on over 100 crystals, our DFT code's and VASP's mean charges of an element differed by 0.01 e in the median, and by about 0.3 e at most, in perchlorates, where our DFT code's match a calculation with all the electrons."}, "notes": ["A Bader charge is not an oxidation state: in a salt it's usually smaller, and in an alloy it also counts how the atoms share the space.", "Our own script averages the atoms' charges, and gives any maximum of the density on a bond between two like atoms of a non-metal or metalloid to those atoms.", "The values leave out spin–orbit coupling.", "The remaining notes are on the crystal's structure and ground state.", "Without spin–orbit coupling, the gap in r²SCAN+rVV10 of a halide of Tl or Pb is typically about 10% too narrow.", "With spin–orbit coupling a gap in r²SCAN+rVV10 is usually too narrow, so it needn't be nearer the real one than the gap without."], "caution": "The crystal's structure or ground state is in some doubt; see the notes after the results.", "structure": {"cell": {"a": 12.987, "b": 8.394, "c": 6.351, "beta": 97.33}, "sites": [["Tl", "4i", 0.3292, 0, 0.7426], ["Th", "2a", 0, 0, 0], ["I", "8j", 0.1129, 0.2642, 0.7806], ["Cl", "4i", 0.1527, 0, 0.3123]], "relaxed_in": "r²SCAN+rVV10", "starting_structure": "a calculated one from the Alexandria database"}, "values": {"mean_charges_e": {"Tl": 0.7, "Th": 2.37, "I": -0.59, "Cl": -0.7}, "mean_basin_volumes_Å3": {"Tl": 35.0, "Th": 21.7, "I": 46.9, "Cl": 32.0}}, "ground_state": {"method": "r²SCAN+rVV10", "program": "our DFT code", "energy_above_hull_meV_per_atom": 57, "magnetic_order": "none"}, "notes_on_the_results": {"notes": ["The remaining notes are on the crystal's structure and ground state.", "The crystal's relaxation moved far from the starting structure."]}, "run_times": {"this_property": ["Our DFT code, r²SCAN+rVV10 single point with Bader charges (9 atoms, 120 k-points): 36 s on 4 vCPUs (Intel Xeon)."]}}